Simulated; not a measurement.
{"formula": "UCo6Ge6", "space_group": "P6/mmm", "property": "optical response and colour of a metal", "method": {"name": "r²SCAN", "program": "dft", "known_error": "In our tests on 21 metals, its reflectance near 633 nm missed the measured one by 4 percentage points in the median, but by 19 to 28 in copper, TiN and AuAl₂, and in an earlier test by 38 in VN."}, "notes": ["The spectrum is that of independent particles, without local fields or spin–orbit coupling. The free electrons' damping isn't calculated, but taken as 0.1 eV. The transitions between bands are smeared by 0.1 eV, and their lifetimes, which would smooth peaks and dips, are left out.", "A reflectance is a flat surface's at normal incidence, and the colour is that of its mirror reflection in daylight. They and ε are means over polarisations. The film is free-standing and has that mean ε, and the sunlight is AM1.5G. The sphere is far smaller than the wavelength, and a value for a range is a mean over photon energy.", "These are the figures of the magnetic order that is given, and can change much with that order. The plasma energy and colour can be far off if the moments are false. Correlation, which makes the electrons of a narrow f band heavier, is left out, so the real plasma energies are probably lower. r²SCAN misplaces the f levels of uranium, so the transitions from or to them are unreliable.", "The lowest plasmon is taken as the first energy at which ε₁ rises through zero with an ε₂ under 2, or under 5 if that zero is sharp. The strongest peak of energy loss can lie far higher. Over 8 eV ε₁ often grazes zero, so the plasmon can be many eV wide, and another zero could have counted. Its energy hasn't been tested against measurement.", "The remaining notes are on the crystal's structure and ground state.", "r²SCAN puts the magnetic metals Cr, Fe and Co too low in energy beside many of their compounds, so one that has been made can seem unstable, most of all where that element is among its competing phases.", "A partly filled 5f shell has several states in r²SCAN, and a calculation can end in one that is up to 0.1 eV per atom above the lowest, with another gap and another ranking of the magnetic orders. In our tests, r²SCAN's volumes for metals with moments on uranium ran from 4% too small to 7% too large.", "DFT can miss strong correlation in the 5f bands of uranium, so the real states at the Fermi level may be quite different.", "r²SCAN can give a metal moments that are too large, or that the real one lacks, and can choose the wrong order."], "caution": "The crystal's structure or ground state is in some doubt; see the notes after the results.", "structure": {"cell": {"a": 5.069, "c": 7.808}, "sites": [["U", "1a", 0, 0, 0], ["Co", "6i", 0.5, 0, 0.2521], ["Ge", "2c", "1/3", "2/3", 0], ["Ge", "2d", "1/3", "2/3", 0.5], ["Ge", "2e", 0, 0, 0.3469]], "relaxed_in": "r²SCAN", "starting_structure": "a calculated one from the Materials Project"}, "values": {"unscreened_plasma_energy_of_free_electrons_eV": 3.01, "least_unscreened_plasma_energy_over_polarisations_eV": 1.77, "polarisation_of_plasmon_and_onset": "along c", "lowest_plasmon_eV": 19.26, "interband_onset_eV": null, "reflectance_percent": {"450 nm": 47, "550 nm": 47, "633 nm": 47, "650 nm": 47}, "permittivity_at_633_nm": {"ε1": 5.4, "ε2": 17}, "interband_ε2": {"0.5 eV": 44, "0.75 eV": 35, "1 eV": 34, "1.25 eV": 28, "1.5 eV": 25, "2 eV": 17, "3 eV": 15, "5 eV": 14}, "colour_CIELAB": {"L*": 74, "a*": -1, "b*": 0, "C*": 1}, "sunlight_absorbed_by_an_opaque_piece_percent": 46, "daylight_through_a_10_nm_film_percent": 25, "width_of_hyperbolic_range_eV": 0.17, "absorption_of_a_small_sphere_in_water_um2_per_um3": {"400 to 700 nm": 12, "700 to 1350 nm": 5.1}, "mean_interband_ε2_from_800_to_2500_nm": 31}, "ground_state": {"method": "r²SCAN", "program": "dft", "energy_above_hull_meV_per_atom": 122, "magnetic_order": "ferromagnetic"}, "notes_on_the_results": {"notes": ["The free electrons' plasma energy is 3.01 eV (1.8 across c and 4.6 along c). The plasmon is given for light polarised along c, where the crystal conducts best. That polarisation's ε₁ first rises through zero at 1.70 eV, but with an ε₂ of 14 that is too damped to count as a plasmon. The lowest zero that is sharp, or has little loss, is the plasmon at 19.26 eV.", "For light polarised along c, the ε₂ of the transitions between bands is already over 1 at 0.3 eV, the lowest energy that is looked at, so no onset is given. A clear window, in which it stays under 1 just above the plasmon, is looked for only where the plasmon lies under 5 eV.", "The absorption of a small sphere of it in water has no strong, clear peak between 0.5 and 5 eV, but rises to 35 μm² per μm³ by 5 eV. The sphere's plasmon needs ε₁ near −3.5 and a small ε₂.", "From 0.53 eV to 0.70 eV the crystal is hyperbolic: ε₁ is negative for one polarisation and positive for another, and in both larger in size than ε₂. The loss matters least at 0.61 eV, where ε is 29 + 23i across c and −84 + 67i along c. Its lower end is set by the positive ε₁, and just beyond it ε is 25 + 26i across c. Its upper end is set by the negative ε₁, and just beyond it ε is −60 + 60i along c.", "The remaining notes are on the crystal's structure and ground state.", "The ground state's moments on uranium are the spins alone, without the orbital moments that spin–orbit coupling brings. The real moments on uranium, and their order, may be quite different, and in many such metals they vanish."]}, "run_times": {"this_property": ["r²SCAN single point with independent-particle optics (13 atoms, 1,152 k-points, 97 empty bands, k·p interpolation between the k-points, spin-polarised): 62 min on 16 vCPUs (AMD EPYC)."]}}